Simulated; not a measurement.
{"formula": "NiRh3Pt4", "space_group": "I4/mmm", "property": "magnetic moments under pressure", "method": {"name": "r²SCAN, from cells of slightly less and more volume with the shape and atoms relaxed, at 0 K", "program": "dft", "known_error": "In our tests of r²SCAN on three strongly magnetic metals, the net moment's fall with pressure was within 12% of the measured one in two of them, but three times too small in YFe₂, and in 29 crystals whose d ln m/d ln V was 1 or more, another meta-GGA found no magnetic order in half, and typically differed by a factor of two in the rest."}, "notes": ["The values leave out spin–orbit coupling.", "The remaining notes are on the crystal's structure and ground state.", "The magnetic orders were compared without spin–orbit coupling, which is strong on Rh, and can change which is lowest.", "r²SCAN can give a metal moments that are too large, or that the real one lacks, and can choose the wrong order."], "values": {"log_moment_slope_with_log_volume": 3.29, "hydrostatic_bulk_modulus_GPa": 250}, "structure": {"cell": {"a": 3.842, "c": 15.461}, "sites": [["Ni", "2a", 0, 0, 0], ["Rh", "2b", 0, 0, 0.5], ["Rh", "4e", 0, 0, 0.2503], ["Pt", "8g", 0, 0.5, 0.1225]], "relaxed_in": "r²SCAN", "starting_structure": "a calculated one from the Alexandria database"}, "ground_state": {"method": "r²SCAN", "program": "dft", "energy_above_hull_meV_per_atom": 18, "magnetic_order": "ferromagnetic"}, "notes_on_the_results": {"notes": ["With 2% less and more volume (steps of 0.02 in ln V), and the shape and atoms relaxed, in the same magnetic order, the pressure changes by +5.29 and −4.71 GPa, which is a bulk modulus of 250 GPa. Each 1% of volume changes a by 0.32% and c by 0.37%.", "The integral of the spin density's size, which is 0.62 μB per atom, changes by −6.14% when squeezed and by +7.01% when stretched, so d ln m/d ln V is 3.29. The net moment changes by −0.271 and +0.309 μB per formula unit."]}, "run_times": {"this_property": ["r²SCAN relaxation in a fixed cell, 7 runs (8 atoms, 800 k-points, spin-polarised): from 19 s (2 steps) to 24 s (3 steps) on 16 vCPUs (AMD EPYC), summing to 2.5 min."]}}